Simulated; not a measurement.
{"formula": "NiBiSb", "space_group": "Pmn2_1", "property": "electric field gradients and quadrupole couplings", "method": {"name": "r²SCAN", "program": "our DFT code", "known_error": "In our tests on 74 crystals, 83 quadrupole couplings of various elements lay typically 10% from the measured ones, and within 25% four times in five, though small ones can be far off."}, "notes": ["The gradients are for atoms at rest. Vzz is the tensor's principal value of largest size. A coupling is the size of eQVzz/h, for the isotope's tabulated quadrupole moment Q (Stone, IAEA, INDC(NDS)-0833, 2021, and for Bi arXiv:2503.19488). The gradients are calculated with harder PAW data than usual, which can change the gradients at elements other than Bi by about a tenth.", "Spin–orbit coupling is left out, which can move the gradients at and beside Bi and Sb. In our tests it moved some heavy elements' by next to nothing, and Bi's in Bi₂Se₃ by over half.", "The gradient at Ni is less sure than the known error says. In our repeats of gradients over 0.3 × 10²¹ V/m² that passed our other checks, our DFT code's and VASP's sizes differed by over a quarter at 17 of 48 sites of Ni and 12 of 44 of Ir, against 4% of all others."], "caution": "Some of these results are doubtful; see the notes after them.", "structure": {"cell": {"a": 3.916, "b": 5.333, "c": 6.468}, "sites": [["Ni", "2a", 0, 0.2305, 0], ["Bi", "2a", 0, 0.4711, 0.3592], ["Sb", "2a", 0, 0.0281, 0.6454]], "relaxed_in": "r²SCAN", "starting_structure": "a calculated one from the Alexandria database"}, "values": {"sites": {"Ni": {"Vzz_1e21_V_per_m2": 0.53, "asymmetry": 0.27, "isotope": "61Ni", "quadrupole_coupling_size_MHz": 2.06, "highest_NQR_line_MHz": 1.04}, "Bi": {"Vzz_1e21_V_per_m2": 23.0, "asymmetry": 0.35, "Vzz_axis": "at 88° to its shortest bond (to Ni)", "isotope": "209Bi", "quadrupole_coupling_size_MHz": 235, "highest_NQR_line_MHz": 38.8}, "Sb": {"Vzz_1e21_V_per_m2": 12.7, "asymmetry": 0.32, "isotope": "121Sb", "quadrupole_coupling_size_MHz": 167, "highest_NQR_line_MHz": 49.1}}}, "ground_state": {"method": "r²SCAN", "program": "our DFT code", "energy_above_hull_meV_per_atom": 83, "magnetic_order": "none"}, "notes_on_the_results": {"notes": ["By Löwdin's projections, Bi's p orbital along the axis of Vzz holds 0.98 electrons, and the two across it 1.12 each on average. These counts move charge from anions to cations, so they compare only between sites with like neighbours, and to about 0.03 electron. In our tests an imbalance of under 0.2 electron followed the gradient poorly.", "At Ni and Sb, a coarser mesh of k-points may change the gradient by up to a quarter, or by 0.04 × 10²¹ V/m² where it is small."]}, "run_times": {"this_property": ["Our DFT code, r²SCAN single point with electric field gradients (6 atoms, 2,970 k-points, 800 eV cutoff): 1.8 min on 16 vCPUs (Intel Xeon).", "Our DFT code, r²SCAN single point with electric field gradients (6 atoms, 1,344 k-points, 800 eV cutoff): 4.2 min on 4 vCPUs (Intel Xeon).", "Our DFT code, r²SCAN single point (6 atoms, 672 k-points): 61 s on 4 vCPUs (Intel Xeon).", "Together these used 50 vCPU-minutes."]}}